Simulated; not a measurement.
{"what": "The passage of one Pt atom through monolayer 1T-PtSe₂ with one Pt vacancy.", "series": ["Metals through monolayer 1T-PtSe₂ with one Pt vacancy (the metal changes)", "Pt through openings in monolayer 1T-PtSe₂ (the opening changes)", "Pt through sheets with one metal vacancy (the sheet changes)"], "method": "Plane-wave PAW DFT in our DFT code, with a smooth cutoff about 570 eV, Gaussian smearing of 0.01 eV, a dipole correction and a search for lower electronic states at each minimum and top. Structures, and every value that names no other method, are from r²SCAN+rVV10 on Γ alone, at its own lattice constant. The values of HSE06+rVV10, rev-vdW-DF2, RPBE are single points at those structures, and not their own minima or saddles. HSE06's rVV10 has our DFT code's own fitted damping. RPBE has no dispersion. Each value under energies includes the change that r²SCAN+rVV10 gave on a Γ-centred 3×3 k-mesh. The periodic cell is neutral, with one guest, and the sheet free-standing, with no substrate, metal film or field. Energies are static, with no zero-point or thermal terms, and with collinear spin and no spin–orbit coupling.", "search": "The learned potential PET-MAD-S 1.6 proposed the structures: it dropped the atom on up to ten spots of each face (or of one, where they're alike) and put it at 16 random places in the sheet, all within 2.7 Å of the defect's middle, and relaxed 6 ways through, of which 1 had its minima relaxed in DFT. The minima and tops given here were then relaxed in r²SCAN+rVV10, with every atom free and the cell fixed, the tops by a climbing elastic band. The atom was also dropped into the widest channel in r²SCAN+rVV10 itself. The path is the lowest over all those hops, which may be joined through copies by symmetry. Hops that looked far lower than the highest weren't climbed. No path was tried on which the atom stays behind in place of one of the sheet's, so a lower route may exist. In the empty opening one Se has moved into the Pt site. If no minimum had that Se back and the guest on that site, one was started so.", "lab_check": "The barriers are unchecked, as we found no measured one for a metal's passage through a known opening. Against related measurements, mostly on supported sheets or bulk crystals, r²SCAN+rVV10 missed two of our marks. Taking a top under the free atom's energy plus 0.3 eV as passable, it gave 4 of 5 reported outcomes (3 of them inferred with DFT's help), but not the only one that was blocked, Au at bilayer silica. For K on graphene it gave a binding 46% (0.46 eV) stronger, and a height just over 7% lower, than those on graphite, against marks of 25% and 7%. It met our marks on 6 bond lengths in graphene's holes (1.2% off on average; 4 are EXAFS fits of N-doped carbon powders) and on adatoms' sites and magnetism (5 of 6 right, but not Co's site).", "known_errors": "The search can miss a lower path or minimum. A second one, with other random starts and twice the effort, moved 5 of 58 random cases' barriers by over 0.1 eV: one down by 0.4 eV (53%), and four up by 8 to 14%. Another learned potential led DFT to a barrier over 0.1 eV lower in 2 of 27 (by 4 to 5%), and to such a deeper minimum in 1 of 28 (by 7% of its binding). Cells about twice as large moved 10 barriers by 0.05 eV on average (1.5% of their mean, but 45% of the smallest), and their binding energies by up to 7%, though the cases that depend most on the k-mesh weren't among them. In 4 cases VASP, on the same structures, differed by up to 0.02 eV in the barrier (at most 8%) and up to 0.13 eV in the binding energy (29% of that one).", "definitions": "A minimum counts if the guest has pulled none of the sheet's atoms from its place and lies within 3.5 Å of the defect's axis, or else only where no other was found. A landing is the lowest such one that an atom dropped from that side relaxed into, which can lie within the sheet, or at which the proposed paths stopped at over 1.8 Å from the middle on that side, if the way from there has the same top. A barrier is the path's top over that landing, so it leaves out the energy to get away again afterwards. The binding energy is the free atom's and the empty sheet's, less that of the deepest minimum that counts, which needn't lie on the path. A height is over the sheet's middle plane, as that lies about the atom. The solid metal is fcc Pt. Here the atoms also count as in their places if all are within 1 Å of their sites in the perfect lattice, though moves and changed bonds count from the rebuilt empty opening.", "doubts": ["Some of these results are doubtful; see the notes after them."], "empty_sheet": {"cell": "Se32Pt15", "unstrained_lattice_constant_A": 3.684, "faces_are_alike": false, "widest_straight_channel_radius_to_the_nuclei_A": 1.81, "cell_moment_muB": {"r²SCAN+rVV10": 0.0, "HSE06+rVV10": 0.0, "rev-vdW-DF2": 0.0, "RPBE": 0.0}, "highest_filled_and_lowest_empty_level_from_the_upper_vacuum_eV": {"r²SCAN+rVV10": [-5.44, -4.6], "HSE06+rVV10": [-5.63, -4.49]}, "about": "This is the lowest form that was found from starts near the plain cut. One whose atoms have hopped to other sites could be lower.", "largest_move_as_the_opening_relaxed_A": 2.25, "rebuilt": "Its lowest form that was found, which is used here, has moved one Se from a height of -1.3 to -0.2 Å."}, "free_atom_moment_muB": {"r²SCAN+rVV10": 2.0, "HSE06+rVV10": 2.0, "rev-vdW-DF2": 2.0, "RPBE": 2.0}, "outcome": "A trap lies on the path, out of which the atom has to climb about 2.2 eV in r²SCAN+rVV10, more than the barrier from above. On the way from below the atom meets a trap, out of which it has to climb about 2.8 eV in r²SCAN+rVV10, more than the barrier from that side. A negative barrier means that those single points put the top's structure under the landing's, so that they show no barrier at that structure.", "energies": {"barrier_from_above_eV": {"r²SCAN+rVV10": 0.04, "HSE06+rVV10": -0.02, "rev-vdW-DF2": 0.08, "RPBE": 0.08}, "barrier_from_below_eV": {"r²SCAN+rVV10": 2.49, "HSE06+rVV10": 2.46, "rev-vdW-DF2": 2.28, "RPBE": 2.0}, "binding_energy_eV": {"r²SCAN+rVV10": 9.64, "HSE06+rVV10": 9.58, "rev-vdW-DF2": 8.82, "RPBE": 7.75}, "top_over_the_free_atom_eV": {"r²SCAN+rVV10": -3.36, "HSE06+rVV10": -3.05, "rev-vdW-DF2": -3.33, "RPBE": -2.53}, "top_over_the_deepest_minimum_eV": {"r²SCAN+rVV10": 6.28, "HSE06+rVV10": 6.54, "rev-vdW-DF2": 5.49, "RPBE": 5.22}, "deepest_minimum_over_the_solid_metal_eV": {"r²SCAN+rVV10": -3.53}, "top_over_the_solid_metal_eV": {"r²SCAN+rVV10": 2.75}, "deepest_minimum_over_an_adatom_on_the_perfect_sheet_eV": {"r²SCAN+rVV10": -6.1, "HSE06+rVV10": -6.4, "rev-vdW-DF2": -5.31, "RPBE": -5.17}, "top_over_an_adatom_on_the_perfect_sheet_eV": {"r²SCAN+rVV10": 0.18, "HSE06+rVV10": 0.13, "rev-vdW-DF2": 0.18, "RPBE": 0.05}}, "agreement": {"barrier_from_above": "The 4 functionals span 0.10 eV, and differ in sign.", "binding_energy": "The 4 functionals span 1.89 eV (20% of r²SCAN+rVV10's value), and agree on the sign.", "top_over_the_free_atom": "The 4 functionals span 0.83 eV (25% of r²SCAN+rVV10's value), and agree on the sign."}, "landing_from_above": {"height_A": 2.92, "nearest_neighbours_A": {"Se": [2.33, 2.34]}, "guest_hirshfeld_moment_muB": 0.0, "guest_bader_charge_e": -0.08, "largest_move_of_a_sheet_atom_A": 0.27, "cell_moment_muB": {"r²SCAN+rVV10": 0.0, "HSE06+rVV10": 0.0, "rev-vdW-DF2": 0.0, "RPBE": 0.0}, "highest_filled_and_lowest_empty_level_from_the_upper_vacuum_eV": {"r²SCAN+rVV10": [-5.21, -4.67], "HSE06+rVV10": [-5.39, -4.56]}}, "landing_from_below": {"height_A": -1.43, "nearest_neighbours_A": {"Se": [2.38], "Pt": [2.56, 2.56]}, "guest_hirshfeld_moment_muB": 0.0, "guest_bader_charge_e": -0.09, "largest_move_of_a_sheet_atom_A": 0.21, "cell_moment_muB": {"r²SCAN+rVV10": 0.0, "HSE06+rVV10": 0.0, "rev-vdW-DF2": 0.0, "RPBE": 0.0}, "highest_filled_and_lowest_empty_level_from_the_upper_vacuum_eV": {"r²SCAN+rVV10": [-5.54, -4.49], "HSE06+rVV10": [-5.8, -4.4]}}, "deepest_minimum": {"height_A": -0.0, "nearest_neighbours_A": {"Se": [2.51, 2.51, 2.51, 2.51, 2.51, 2.51]}, "guest_hirshfeld_moment_muB": 0.0, "guest_bader_charge_e": 0.19, "sheet_bonds_opened": ["Se–Se from 2.60 to 3.40 Å", "Se–Se from 2.61 to 5.01 Å", "Se–Se from 2.68 to 3.68 Å", "Se–Se from 2.68 to 3.68 Å", "Se–Se from 2.60 to 3.40 Å"], "sheet_bonds_made": ["Pt–Se from 3.55 to 2.51 Å", "Pt–Se from 3.55 to 2.51 Å"], "largest_move_of_a_sheet_atom_A": 2.25, "cell_moment_muB": {"r²SCAN+rVV10": 0.0, "HSE06+rVV10": 0.0, "rev-vdW-DF2": 0.0, "RPBE": 0.0}, "highest_filled_and_lowest_empty_level_from_the_upper_vacuum_eV": {"r²SCAN+rVV10": [-5.87, -4.3], "HSE06+rVV10": [-6.06, -4.14]}}, "top_of_the_path": {"height_A": 2.88, "nearest_neighbours_A": {"Se": [2.32, 2.36]}, "guest_hirshfeld_moment_muB": 0.14, "guest_bader_charge_e": -0.07, "sheet_bonds_opened": ["Se–Se from 2.61 to 3.16 Å"], "largest_move_of_a_sheet_atom_A": 0.36, "cell_moment_muB": {"r²SCAN+rVV10": 0.0, "HSE06+rVV10": 2.0, "rev-vdW-DF2": 0.0, "RPBE": 0.0}, "highest_filled_and_lowest_empty_level_from_the_upper_vacuum_eV": {"r²SCAN+rVV10": [-4.96, -4.77], "HSE06+rVV10": [-5.11, -4.63]}, "energy_of_bending_the_sheet_alone_eV": 0.25}, "path": {"about": "From above to below, in r²SCAN+rVV10, without the finer mesh. Energies count from the landing from above, and the images' include the smearing's entropy.", "steps": [{"minimum_eV": 0.0, "height_A": 2.92, "nearest_neighbours_A": {"Se": [2.33, 2.34]}}, {"hop": "climbed", "top_eV": 0.08, "images_height_A": [2.92, 2.88, 2.58, 2.2, 1.76, 1.75, 1.87, 0.51, 0.55], "images_eV": [0.0, 0.11, -0.88, -1.32, -2.17, -2.26, -2.46, -2.76, -2.77], "images_cell_moment_muB": [0, 0, 0, 0, 0, 0, 0, 0, 0]}, {"minimum_eV": -2.77, "height_A": 0.55, "nearest_neighbours_A": {"Se": [2.35, 2.42, 2.42, 2.56]}}, {"hop": "climbed", "top_eV": -0.58, "images_height_A": [0.55, 0.2, 0.37, 0.47, 0.49, 0.54, 0.37, -0.46, -1.43], "images_eV": [-2.77, -2.29, -2.65, -2.07, -2.25, -2.05, -1.41, -0.58, -2.47], "images_cell_moment_muB": [0, 0, 0, 0, 0, 0, 0, 0, 0], "its_dips_relaxed": [{"minimum_eV": -2.77, "height_A": 0.55, "nearest_neighbours_A": {"Se": [2.35, 2.42, 2.42, 2.56]}}, {"minimum_eV": -2.77, "height_A": 0.54, "nearest_neighbours_A": {"Se": [2.35, 2.43, 2.43, 2.56]}}]}, {"minimum_eV": -2.47, "height_A": -1.43, "nearest_neighbours_A": {"Se": [2.38], "Pt": [2.56, 2.56]}}], "crosses_this_far_from_the_axis_A": 1.6}, "structures": {"about": "Cartesian positions in Å, from r²SCAN+rVV10, of the guest and of 24 of the sheet's atoms about its way.", "cell": [[14.737, 0.0, 0.0], [-7.368, 12.763, 0.0], [0.0, 0.0, 17.0]], "empty": ["Se 1.89 -1.15 1.36", "Se 0.00 -0.21 -0.15", "Pt -1.84 3.14 -0.05", "Se 0.00 2.02 1.21", "Se -1.96 1.08 -1.46", "Se -1.82 5.26 1.28", "Se -3.68 4.21 -1.35", "Pt 1.82 -3.24 0.06", "Pt 3.67 -0.04 -0.03", "Se 3.62 -2.17 -1.35", "Pt 1.84 3.14 -0.05", "Se 3.67 2.09 1.30", "Se 1.96 1.08 -1.46", "Se 1.82 5.26 1.28", "Se 0.00 4.22 -1.39", "Se -5.50 -1.11 1.29", "Se -3.75 -4.32 1.33", "Pt -3.67 -0.04 -0.03", "Se -1.89 -1.15 1.36", "Se -3.62 -2.17 -1.35", "Se -3.67 2.09 1.30", "Se -5.51 1.01 -1.34", "Pt -1.82 -3.24 0.06", "Se 0.00 -4.28 1.34"], "landing_from_above": ["Pt -1.15 0.61 2.82", "Se 1.83 -1.13 1.26", "Se 0.04 -0.27 -0.41", "Pt -1.85 3.13 -0.04", "Se -0.07 1.97 1.25", "Se -1.98 1.11 -1.49", "Se -1.82 5.25 1.29", "Se -3.69 4.22 -1.36", "Pt 1.84 -3.26 0.04", "Pt 3.66 -0.03 -0.06", "Se 3.62 -2.18 -1.37", "Pt 1.85 3.16 -0.01", "Se 3.69 2.08 1.30", "Se 1.93 1.13 -1.46", "Se 1.84 5.27 1.30", "Se 0.01 4.20 -1.34", "Se -5.51 -1.10 1.30", "Se -3.78 -4.34 1.39", "Pt -3.68 -0.03 -0.03", "Se -1.89 -1.06 1.36", "Se -3.59 -2.20 -1.29", "Se -3.68 2.08 1.30", "Se -5.52 1.02 -1.35", "Pt -1.82 -3.27 0.18", "Se 0.05 -4.31 1.38"], "landing_from_below": ["Pt 0.00 -2.22 -1.41", "Se 1.97 -1.20 1.41", "Se 0.00 -0.22 -0.12", "Pt -1.84 3.15 -0.01", "Se 0.00 2.15 1.37", "Se -1.94 1.09 -1.42", "Se -1.85 5.29 1.29", "Se -3.68 4.19 -1.37", "Pt 1.85 -3.25 0.03", "Pt 3.68 -0.04 -0.02", "Se 3.63 -2.16 -1.36", "Pt 1.84 3.15 -0.01", "Se 3.69 2.08 1.31", "Se 1.94 1.09 -1.42", "Se 1.85 5.29 1.29", "Se 0.00 4.21 -1.34", "Se -5.51 -1.11 1.28", "Se -3.72 -4.31 1.30", "Pt -3.68 -0.04 -0.02", "Se -1.97 -1.20 1.41", "Se -3.63 -2.16 -1.36", "Se -3.69 2.09 1.31", "Se -5.50 1.02 -1.36", "Pt -1.85 -3.25 0.03", "Se 0.00 -4.31 1.33"], "deepest_minimum": ["Pt 0.00 0.00 0.00", "Se 1.84 -1.06 1.33", "Se 0.00 -2.13 -1.33", "Pt -1.84 3.19 0.00", "Se 0.00 2.13 1.33", "Se -1.84 1.06 -1.33", "Se -1.84 5.32 1.33", "Se -3.68 4.25 -1.33", "Pt 1.84 -3.19 0.00", "Pt 3.68 0.00 0.00", "Se 3.69 -2.13 -1.33", "Pt 1.84 3.19 0.00", "Se 3.68 2.13 1.33", "Se 1.84 1.06 -1.33", "Se 1.84 5.32 1.33", "Se 0.00 4.25 -1.33", "Se -5.53 -1.06 1.33", "Se -3.69 -4.25 1.33", "Pt -3.68 0.00 0.00", "Se -1.84 -1.06 1.33", "Se -3.68 -2.13 -1.33", "Se -3.68 2.13 1.33", "Se -5.53 1.06 -1.33", "Pt -1.84 -3.19 0.00", "Se 0.00 -4.25 1.33"], "top_of_the_path": ["Pt -0.99 0.49 2.79", "Se 1.81 -1.13 1.24", "Se 0.03 -0.33 -0.49", "Pt -1.85 3.15 -0.01", "Se -0.07 2.18 1.42", "Se -1.94 1.11 -1.46", "Se -1.84 5.27 1.30", "Se -3.69 4.21 -1.36", "Pt 1.85 -3.26 0.04", "Pt 3.65 -0.04 -0.07", "Se 3.62 -2.18 -1.38", "Pt 1.85 3.15 0.02", "Se 3.70 2.06 1.32", "Se 1.93 1.14 -1.45", "Se 1.84 5.28 1.32", "Se 0.01 4.20 -1.32", "Se -5.50 -1.10 1.29", "Se -3.74 -4.33 1.35", "Pt -3.67 -0.03 -0.03", "Se -1.84 -1.07 1.30", "Se -3.59 -2.19 -1.30", "Se -3.68 2.08 1.32", "Se -5.52 1.02 -1.35", "Pt -1.84 -3.28 0.14", "Se 0.04 -4.31 1.36"]}, "notes_on_the_results": {"doubts": ["The finer k-mesh moved r²SCAN+rVV10's binding energy from 9.20 to 9.64 eV, so it probably depends on the cell's size too."]}, "run_times": ["relaxation with r²SCAN+rVV10 in our DFT code (3 atoms): 9 s on 8 vCPUs (AMD EPYC).", "starting structures, relaxed by the learned potential PET-MAD-S 1.6 (47 atoms): 36 s on 4 vCPUs (AMD EPYC).", "r²SCAN+rVV10 relaxations in our DFT code, with searches for lower electronic states, 37 runs (47 to 48 atoms): 65 to 549 s each on 16 vCPUs (AMD EPYC, Intel Xeon).", "a search for resting places and paths, by the learned potential PET-MAD-S 1.6 (48 atoms): 267 s on 8 vCPUs (Intel Xeon).", "r²SCAN+rVV10 climbing elastic band in our DFT code, with a search for lower electronic states at its top, 2 runs (48 atoms): 568 to 765 s each on 16 vCPUs (AMD EPYC).", "single points in our DFT code, with searches for lower electronic states, by r²SCAN+rVV10, rev-vdW-DF2, RPBE, 6 runs (1 to 48 atoms): 229 to 825 s each on 16 vCPUs (AMD EPYC, Intel Xeon).", "HSE06+rVV10 single point in our DFT code, started from r²SCAN+rVV10's, with searches for lower electronic states, 5 runs (1 to 48 atoms): 34 to 77 s each on one H200.", "HSE06+rVV10 single point in our DFT code, started from r²SCAN+rVV10's, with searches for lower electronic states (48 atoms): 45 s on one H100.", "single points in our DFT code, with searches for lower electronic states, by r²SCAN+rVV10 (47 atoms): 108 s on 16 vCPUs (AMD EPYC).", "r²SCAN+rVV10 relaxation of the solid metal in our DFT code (1 atoms): 10 s on 8 vCPUs (AMD EPYC)."]}